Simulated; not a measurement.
{"formula": "Cu2AuCl6", "space_group": "C2/c", "property": "Mössbauer parameters", "of": {"nucleus": "197Au"}, "method": {"name": "r²SCAN+rVV10", "program": "dft", "known_error": "Those of linear gold(I) were 11 to 38% too small, and those of square-planar gold(III) up to 1.9 mm/s off, most of all where the measured one is near zero. These runs use the DFT code's usual PAW data, as the ground state did."}, "notes": ["The hyperfine field rests on the calculated magnetic order, leaves out its orbital and dipolar parts, which can be as large, and isn't given as a value. It has hardly been tested at this nucleus, and may be several times off.", "Spin–orbit coupling is left out, which can move the gradients at and beside Au. In our tests it moved some heavy elements' by next to nothing, and Bi's in Bi₂Se₃ by over half.", "The gradients are those of the magnetic state, whose order, uneven filling of the orbitals or slight distortion can give a site a gradient or an asymmetry that the structure's symmetry forbids.", "The remaining notes are on the crystal's structure and ground state.", "r²SCAN+U+rVV10 can choose the wrong magnetic order, or give one to a crystal that really has none."], "caution": "The crystal's structure or ground state is in some doubt; see the notes after the results.", "values": {"sites": {"Au": {"isomer_shift_mm_per_s": null, "quadrupole_splitting_mm_per_s": -0.16, "Vzz_1e21_V_per_m2": -1.37, "asymmetry": 0.67, "Vzz_axis": "at 77° to its shortest bond (to Cl)", "contact_hyperfine_field_T": null}}}, "structure": {"cell": {"a": 11.442, "b": 10.142, "c": 7.063, "beta": 90.89}, "sites": [["Cu", "8f", 0.1689, 0.0326, 0.1728], ["Au", "4e", 0, 0.3797, 0.25], ["Cl", "8f", 0.1261, 0.4543, 0.8508], ["Cl", "8f", 0.1272, 0.2218, 0.3676], ["Cl", "8f", 0.1282, 0.1165, 0.8902]], "relaxed_in": "r²SCAN+U+rVV10 (U = 3 eV on Cu)", "starting_structure": "a calculated one from the Alexandria database"}, "ground_state": {"method": "r²SCAN+U+rVV10", "program": "dft", "energy_above_hull_meV_per_atom": 68, "magnetic_order": "ferromagnetic", "kind_of_order_is_decided_in_this_method": false}, "notes_on_the_results": {"notes": ["The parameters are for atoms at rest. Velocities are for the γ ray of 77.3 keV. They are calculated without the U, on the structure and in the magnetic order that r²SCAN+U+rVV10 gave. The splitting has the sign of eQVzz, for the ground level's tabulated quadrupole moment Q of +547 mb (Stone, IAEA, INDC(NDS)-0833, 2021).", "At Au the isomer shift comes out as −0.14 mm/s.", "At Au the calculation gives a contact hyperfine field of +3.0 T, counted as positive along the crystal's net spin moment.", "By Löwdin's projections in the DFT code, Au's d orbitals hold 9.28 electrons, and dxy + dx²−y² − (dxz + dyz)/2 − dz² is −0.46, with z along the axis of Vzz. These counts move charge from anions to cations, so they compare only between sites with like neighbours, and to about 0.03 electron. A positive imbalance makes Vzz more positive, but uneven p orbitals, which aren't counted, often outweigh it.", "The isomer shift is against a source in Pt, from the density at the nucleus by a straight line that is fitted to the measured shifts of 12 sites. It misses those by nearly a fifth of their range, so the shift isn't given as a value.", "The remaining notes are on the crystal's structure and ground state.", "The magnetic order is undecided, since the lowest states are too close to rank with confidence.", "The electrons with a U may settle in several states, and this is the lowest that a search found in this cell.", "The crystal comes out as a metal with its U, which suits insulators: a U favours moments, and an order of charges or orbitals that would open a gap can be missed."]}, "run_times": {"this_property": ["r²SCAN+rVV10 single point with electric field gradients (18 atoms, 490 k-points, spin-polarised): 1.9 min on 16 vCPUs (Intel Xeon).", "r²SCAN+rVV10 single point with electric field gradients on a coarser k-mesh as a check (18 atoms, 240 k-points, spin-polarised): 97 s on 16 vCPUs (Intel Xeon).", "r²SCAN+rVV10 single point, 3 runs (18 atoms, spin-polarised): from 48 s (24 k-points) to 2.9 min (240 k-points) on 16 vCPUs (Intel Xeon), summing to 6.0 min.", "Together these used 2.6 vCPU-hours."]}}